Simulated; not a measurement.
{"formula": "Sc2Zr3Zn3", "space_group": "Immm", "property": "optical response and colour of a metal", "method": {"name": "r²SCAN", "program": "dft", "known_error": "In our tests on 21 metals, its reflectance near 633 nm missed the measured one by 4 percentage points in the median, but by 19 to 28 in copper, TiN and AuAl₂, and in an earlier test by 38 in VN."}, "notes": ["The spectrum is that of independent particles, without local fields or spin–orbit coupling. The free electrons' damping isn't calculated, but taken as 0.1 eV. The transitions between bands are smeared by 0.1 eV, and their lifetimes, which would smooth peaks and dips, are left out.", "A reflectance is a flat surface's at normal incidence, and the colour is that of its mirror reflection in daylight. They and ε are means over polarisations. The film is free-standing and has that mean ε, and the sunlight is AM1.5G. The sphere is far smaller than the wavelength, and a value for a range is a mean over photon energy.", "The lowest plasmon is taken as the first energy at which ε₁ rises through zero with an ε₂ under 2, or under 5 if that zero is sharp. The strongest peak of energy loss can lie far higher. Over 8 eV ε₁ often grazes zero, so the plasmon can be many eV wide, and another zero could have counted. Its energy hasn't been tested against measurement."], "structure": {"cell": {"a": 3.365, "b": 4.748, "c": 19.684}, "sites": [["Sc", "4i", 0, 0, 0.2329], ["Zr", "2a", 0, 0, 0], ["Zr", "4j", 0.5, 0, 0.3788], ["Zn", "2c", 0.5, 0.5, 0], ["Zn", "4j", 0.5, 0, 0.1182]], "relaxed_in": "r²SCAN", "starting_structure": "a calculated one from the Alexandria database"}, "values": {"unscreened_plasma_energy_of_free_electrons_eV": 2.47, "least_unscreened_plasma_energy_over_polarisations_eV": 1.66, "polarisation_of_plasmon_and_onset": "along b", "lowest_plasmon_eV": 14.38, "interband_onset_eV": null, "reflectance_percent": {"450 nm": 54, "550 nm": 56, "633 nm": 55, "650 nm": 54}, "permittivity_at_633_nm": {"ε1": 4.5, "ε2": 24}, "interband_ε2": {"0.5 eV": 37, "0.75 eV": 35, "1 eV": 33, "1.25 eV": 31, "1.5 eV": 26, "2 eV": 25, "3 eV": 15, "5 eV": 6.2}, "colour_CIELAB": {"L*": 79, "a*": -1, "b*": 2, "C*": 2}, "sunlight_absorbed_by_an_opaque_piece_percent": 44, "daylight_through_a_10_nm_film_percent": 20, "width_of_hyperbolic_range_eV": 0.0, "absorption_of_a_small_sphere_in_water_um2_per_um3": {"400 to 700 nm": 14, "700 to 1350 nm": 4.7}, "mean_interband_ε2_from_800_to_2500_nm": 32}, "ground_state": {"method": "r²SCAN", "program": "dft", "energy_above_hull_meV_per_atom": 57, "magnetic_order": "none"}, "notes_on_the_results": {"notes": ["The free electrons' plasma energy is 2.47 eV (2.6 along a, 2.9 along b and 1.7 along c). The plasmon is given for light polarised along b, where the crystal conducts best. That polarisation's ε₁ first rises through zero at 0.59 eV, but with an ε₂ of 33 that is too damped to count as a plasmon. The lowest zero that is sharp, or has little loss, is the plasmon at 14.38 eV.", "Up to 8 eV, the mean ε₂ of the transitions between bands has a local peak of 6.8 at 7.4 eV. For light polarised along b, the ε₂ of the transitions between bands is already over 1 at 0.3 eV, the lowest energy that is looked at, so no onset is given. A clear window, in which it stays under 1 just above the plasmon, is looked for only where the plasmon lies under 5 eV.", "The absorption of a small sphere of it in water has no strong, clear peak between 0.5 and 5 eV, but rises to 80 μm² per μm³ by 5 eV. The sphere's plasmon needs ε₁ near −3.5 and a small ε₂.", "From 6.20 eV to 6.60 eV, ε₁ is negative for one polarisation and positive for another, and that is the widest of several such stretches. But to count as hyperbolic it has to be larger in size than ε₂ in both, and no such range is 0.05 eV wide. Within that stretch it comes nearest at 6.41 eV, where ε is 0.48 + 5.6i along a, −0.43 + 5.1i along b and 0.38 + 5.1i along c."]}, "run_times": {"this_property": ["r²SCAN single point with independent-particle optics (8 atoms, 405 k-points, 119 bands, k·p interpolation between the k-points): 85 s on 4 vCPUs (AMD EPYC)."]}}